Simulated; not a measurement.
{"formula": "NiAuZn2", "space_group": "P4/mmm", "property": "electric field gradients and quadrupole couplings", "method": {"name": "r²SCAN", "program": "our DFT code", "known_error": "These runs use's own PAW data, which differ from the ground state's."}, "notes": ["The gradients are for atoms at rest. Vzz is the tensor's principal value of largest size. A coupling is the size of eQVzz/h, for the isotope's tabulated quadrupole moment Q (Stone, IAEA, INDC(NDS)-0833, 2021).", "Spin–orbit coupling is left out, which can move the gradients at and beside Au. In our tests it moved some heavy elements' by next to nothing, and Bi's in Bi₂Se₃ by over half."], "caution": "Some of these results are doubtful; see the notes after them.", "values": {"sites": {"Ni": {"Vzz_1e21_V_per_m2": 0.25, "asymmetry": 0.02, "isotope": "61Ni", "quadrupole_coupling_size_MHz": 0.978, "highest_NQR_line_MHz": 0.489}, "Au": {"Vzz_1e21_V_per_m2": -3.28, "asymmetry": 0.06, "Vzz_axis": "along c", "isotope": "197Au", "quadrupole_coupling_size_MHz": 43.4, "highest_NQR_line_MHz": 21.7}, "Zn": {"Vzz_1e21_V_per_m2": 0.13, "asymmetry": 0.06, "isotope": "67Zn", "quadrupole_coupling_size_MHz": 0.378, "highest_NQR_line_MHz": 0.113}}}, "structure": {"cell": {"a": 2.979, "c": 6.12}, "sites": [["Ni", "1a", 0, 0, 0], ["Au", "1b", 0, 0, 0.5], ["Zn", "2h", 0.5, 0.5, 0.2171]], "relaxed_in": "r²SCAN", "starting_structure": "a calculated one from the Alexandria database"}, "ground_state": {"method": "r²SCAN", "program": "our DFT code", "energy_above_hull_meV_per_atom": 29, "magnetic_order": "none"}, "notes_on_the_results": {"notes": ["By Löwdin's projections in our DFT code, Au's d orbitals hold 9.78 electrons, and dxy + dx²−y² − (dxz + dyz)/2 − dz² is +0.01, with z along the axis of Vzz. These counts move charge from anions to cations, so they compare only between sites with like neighbours, and to about 0.03 electron. A positive imbalance makes Vzz more positive, but uneven p orbitals, which aren't counted, often outweigh it.", "The gradient at Au is less sure than the known error says. Those of linear gold(I) were 11 to 38% too small, and those of square-planar gold(III) up to 1.9 mm/s off, most of all where the measured one is near zero.", "The gradient at Ni is less sure than the known error says. In our repeats of gradients over 0.3 × 10²¹ V/m² that passed our other checks, our DFT code's and VASP's sizes differed by over a quarter at 17 of 48 sites of Ni, against 4% of the sites of most other elements.", "At Ni and Zn, a coarser mesh of k-points may change the gradient by up to a quarter, or by 0.04 × 10²¹ V/m² where it is small.", "The remaining notes are on the crystal's structure and ground state.", "The crystal's relaxation began in space group Pmmm with 4 atoms in the primitive cell, and ended within 0.03 Å of the higher symmetry of space group P4/mmm."]}, "run_times": {"this_property": ["Our DFT code, r²SCAN single point with electric field gradients (4 atoms, 18,252 k-points): 4.2 min on 4 vCPUs (Intel Xeon).", "Our DFT code, r²SCAN single point with electric field gradients on a coarser k-mesh as a check (4 atoms, 7,220 k-points): 1.9 min on 4 vCPUs (Intel Xeon).", "Our DFT code, r²SCAN single point (4 atoms, 3,808 k-points): 40 s on 4 vCPUs (AMD EPYC).", "Together these used 27 vCPU-minutes."]}}